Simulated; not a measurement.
{"formula": "LiInAs2O7", "space_group": "C2", "property": "Bader charges", "method": {"name": "r²SCAN, with Bader's analysis of the density", "program": "our DFT code", "known_error": "In our tests on over 100 crystals, our DFT code's and VASP's mean charges of an element differed by 0.01 e in the median, and by about 0.3 e at most, in perchlorates, where our DFT code's match a calculation with all the electrons."}, "notes": ["A Bader charge is not an oxidation state: in a salt it's usually smaller, and in an alloy it also counts how the atoms share the space.", "Our own script averages the atoms' charges, and gives any maximum of the density on a bond between two like atoms of a non-metal or metalloid to those atoms.", "The remaining notes are on the crystal's structure and ground state.", "The gap in r²SCAN is typically 20 to 30% too narrow, by our tests."], "structure": {"cell": {"a": 6.821, "b": 8.671, "c": 4.849, "beta": 103.64}, "sites": [["Li", "2a", 0, 0, 0], ["In", "2a", 0, 0.6217, 0], ["As", "4c", 0.2196, 0.2922, 0.4081], ["O", "2b", 0, 0.2329, 0.5], ["O", "4c", 0.112, 0.8101, 0.2799], ["O", "4c", 0.1986, 0.4599, 0.2387], ["O", "4c", 0.2463, 0.1422, 0.2008]], "relaxed_in": "r²SCAN", "starting_structure": "a calculated one from the Alexandria database"}, "values": {"mean_charges_e": {"Li": 0.93, "In": 2.1, "As": 2.88, "O": -1.26}, "mean_basin_volumes_Å3": {"Li": 3.7, "In": 11.6, "As": 7.5, "O": 15.6}}, "ground_state": {"method": "r²SCAN", "program": "our DFT code", "energy_above_hull_meV_per_atom": 5, "magnetic_order": "none"}, "run_times": {"this_property": ["Our DFT code, r²SCAN single point with Bader charges (11 atoms, 288 k-points): 43 s on 4 vCPUs (Intel Xeon)."]}}